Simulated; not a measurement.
{"reaction": "[InCl(H₂O)₅]²⁺ + Cl⁻ ⇌ [InCl₂(H₂O)₄]⁺ + H₂O", "what": "Binding of Cl⁻, to give In(III) with 2 × chloride, at a net charge of +1", "ligand": {"name": "chloride", "as_a_neutral_molecule": "HCl", "SMILES_without_its_movable_protons,_and_with_its_donors_numbered": "[Cl-:1]"}, "about": "An equilibrium in water at 25 °C and infinite dilution, of the sort that decides what wet etches, cleans and polishes dissolve and keep in solution. A complex here has one central atom, and is given in its lowest form found, with whatever number of bound waters that has. Ions and ligands are crossed to fill series, so many of these species would really precipitate, polymerise or react further, or form too slowly to be seen, and none of that is considered.", "series": ["Binding of Cl⁻, to give M(III) with 2 × chloride, at a net charge of +1", "Binding of L, with a charge of −1, to give In(III) with 2 × L, at a net charge of +1", "Binding of Cl⁻, to give In(III) with n × chloride, at a net charge of +3 − n"], "method": {"solvent": "There are two models of the water, both inside a continuum. The fuller one gives each solute 12 explicit outer waters, beyond any that are bound to its centre. The other has no outer waters. The continuum has no hydrogen bonds, and hydrates small or highly charged ions too weakly, so without outer waters a reaction that neutralises charge is often too favourable by many powers of ten.", "structures": "The learned potential OrbMol-v2, with a cheap continuum and corrections from DFT, searched the number of bound waters, the donors, the protons' places, the shape and the conformation. The lowest forms were then relaxed in B3LYP-D4 by PySCF, in C-PCM water with SMD's radii, with def2-SVP on H to F, def2-TZVP on heavier atoms (less the main groups' f functions), and diffuse functions on N, chalcogens and halogens. They were ranked by their free energy in ωB97M-V, the main method, less 8 kJ/mol for each bound water, which is our estimate of its gain from outer waters. The lowest was given outer waters, as were any close second and any likely form with one or two more bound waters, which may last only among outer ones. The lowest of those was then taken, by that method and the potential's vibrations, or by DFT's own where those were in doubt. It's used in every method. The model with no outer waters uses the form from which that cluster was begun, which needn't be its own lowest. Except under its clusters, a species is described below as it is with no outer waters.", "outer_waters": "The learned potential searched about 250 arrangements of the outer waters on that form, and B3LYP-D4 relaxed the whole of the likeliest cluster in which the solute keeps its protons and ligands. Its vibrations are from one-sided differences of DFT's forces, less the potential's estimate of their anharmonic error. A solute X has the chemical potential of X(H₂O)₁₂, less that of (H₂O)₁₂ at a twelfth of the liquid's concentration. One minimum so stands for the liquid's many arrangements. Bound waters may come off as it relaxes, which leaves more than 12 outer ones, and those further ones are subtracted at water's own chemical potential. The solute's conformation isn't searched again among the waters, so it may keep an inner hydrogen bond that they would really open. A free ligand, or an ion with only water's ligands, usually has the mean of two or three independent searches. Any CCSD(T) value with outer waters is ωB97M-V's, plus what CCSD(T) changes in the reaction without them, in which each proton is for this counted as H₃O⁺ less H₂O. There is none if a species has another form among the waters.", "free_energies": "All methods share the terms for nuclear motion: a rigid rotor with B3LYP-D4's unscaled harmonic vibrations, from differences of its forces, with Grimme's free-rotor entropy for modes under about 100 cm⁻¹. Small imaginary wavenumbers, which waters' nearly free turns often give, count as real. The terms include the spin's multiplicity and the symmetry number, which for a complex and its clusters is that of its donors on the nearest ideal polyhedron, halved if it's chiral and its ligand isn't. A linear complex has the whole molecule's, if that is larger. Other forms, conformers and orbital degeneracy aren't counted. Solutes are at 1 mol/L, and water is the pure liquid.", "energies": "Final energies are single points by PySCF, in the def2-TZVPD basis with density fitting, in SMD's continuum of water at 25 °C, with SMD18's radii for Br and I and at least 2 Å for each metal. Elements past Kr have def2's scalar-relativistic core potentials, and there is no other relativity, no spin–orbit coupling and no counterpoise correction. The second continuum is C-PCM, with 1.2 times the van der Waals radii (1.32 Å for H, and at least 2.4 Å for metals) and no surface tensions. The values in a vacuum are on the same structures. There most ions with two or more negative charges don't bind their last electrons, which only the basis holds in. CCSD(T) is a composite estimate of its basis limit in a vacuum, with ωB97M-V's solvation energy added: Hartree–Fock in quadruple zeta, MP2's correlation extrapolated from triple and quadruple zeta (both by PySCF), and Psi4's DLPNO-CCSD(T) less its local MP2 in triple zeta, with its normal cut-offs, but for a tight one on pairs and looser ones on triples. The bases are jun-cc-pV(n+d)Z for H, B to F and Al to Cl, cc-pwCVnZ for the d block, and aug-cc-pwCVnZ less its highest diffuse shell for the heavier p block, with core potentials from Cu on. The d block's outer cores and the heavier p block's d shells are correlated, and other cores are frozen. On 14 small reactions of ours, the local approximation was 0.014 eV (0.6% of their mean size) from canonical CCSD(T) on average, and at most 0.04 eV (3%), and bound every complex a little too weakly.", "water": "With outer waters, a water molecule's chemical potential is the step from (H₂O)₁₂ to (H₂O)₁₃, by the means of about 16 searches of each. Without them, it's that of one molecule in the continuum, at 55.34 mol/L.", "properties": "Charges, spins and Wiberg's bond orders are of ωB97M-V's orbitals in SMD, in intrinsic atomic orbitals that are built on the free atoms' Hartree–Fock orbitals. The frontier levels are that calculation's too, where the lowest empty one is often a diffuse state, and the dipole is about the centre of mass.", "tests": "Of 464 species that were searched again with twice the starts, 13 came out over 14 kJ/mol lower with outer waters, which is 2.5 powers of ten in a constant, and 13 as much higher. The largest fall was 25 kJ/mol. Of 925 searches of outer waters on ions that had several, 1 ended over 25 kJ/mol above their middle one, or the lower of two. Such a stray is left out, but wouldn't be noticed in a complex with a ligand, which nearly always has only one. In 189 reactions with no outer waters, ωB97M-V/def2-QZVPPD was 2.9 kJ/mol from the main method on average (4.2% of their free energies' mean size). In 189 reactions with no outer waters, ωB97M-V by Psi4 was 0.9 kJ/mol from the main method on average (1.3% of their free energies' mean size).", "runs": "The runs below include those on rival forms, whose warnings needn't apply to the forms that are used."}, "results": [{"model": "with 12 outer waters", "equation": "[InCl(H₂O)₅]²⁺ + Cl⁻ ⇌ [InCl₂(H₂O)₄]⁺ + H₂O", "known_error": "Against 553 binding constants that were measured, or follow from measured constants, ωB97M-V's values with 12 outer waters were 2.5 powers of ten off on average (50% of their mean size), with a mean error of +1.8. The other methods' average misses were: PBE0-D3(BJ) 3.3, r²SCAN-D4 2.9, CCSD(T) 2.5 (on 131). Between like-charged cases that differ only in the ion or the ligand, the 2741 changes were off by 67% of their measured mean size, and 92% of the 1754 of a power of ten or more had the right sign. Within one oxidation state, the 2708 changes were off by 67% of their measured mean size, and 92% of the 1736 of a power of ten or more had the right sign. The check of ωB97M-V, whose marks were 2 powers of ten, 50% and 85%, was missed. For the 270 with a ligand that we class, like this one, as binding by one donor, the mean error was +0.3, with a standard deviation of 1.9. For the 137 with this case's charges, the mean error was +1.3, with a standard deviation of 2.0. For the 17 with this ion, the mean error was +0.4, with a standard deviation of 2.4. For the 39 with this ligand, the mean error was −1.0, with a standard deviation of 2.0.", "scatter": "Independent searches of one solute's outer waters scatter by about 6 kJ/mol, which here is a standard deviation of about 1.5 in the value.", "log₁₀ K of binding": {"ωB97M-V": 5.0, "PBE0-D3(BJ)": 5.4, "r²SCAN-D4": 4.8, "CCSD(T)": 6.3}, "agreement": "The 4 methods agree in sign, and span 1.5, or 30% of ωB97M-V's value. They share the structures and the model of the water, whose errors aren't in that spread."}, {"model": "with no outer waters", "equation": "[InCl(H₂O)₅]²⁺ + Cl⁻ ⇌ [InCl₂(H₂O)₄]⁺ + H₂O", "known_error": "Against 553 binding constants that were measured, or follow from measured constants, ωB97M-V's values with no outer waters were 9.3 powers of ten off on average (185% of their mean size), with a mean error of +9.3. The other methods' average misses were: PBE0-D3(BJ) 10.0, r²SCAN-D4 10.1, LC-ωPBE-D3(BJ) 10.4, CCSD(T) 9.1 (on 188). Between like-charged cases that differ only in the ion or the ligand, the 2741 changes were off by 121% of their measured mean size, and 93% of the 1754 of a power of ten or more had the right sign. Within one oxidation state, the 2708 changes were off by 120% of their measured mean size, and 93% of the 1736 of a power of ten or more had the right sign. The check of ωB97M-V, whose marks were 2 powers of ten, 50% and 85%, was missed. For the 270 with a ligand that we class, like this one, as binding by one donor, the mean error was +6.9, with a standard deviation of 5.1. For the 137 with this case's charges, the mean error was +7.7, with a standard deviation of 4.2. For the 17 with this ion, the mean error was +11.2, with a standard deviation of 5.1. For the 39 with this ligand, the mean error was +8.3, with a standard deviation of 4.2.", "log₁₀ K of binding": {"ωB97M-V": 12.2, "PBE0-D3(BJ)": 13.0, "r²SCAN-D4": 12.8, "LC-ωPBE-D3(BJ)": 12.7, "CCSD(T)": 13.6}, "agreement": "The 5 methods agree in sign, and span 1.4, or 11% of ωB97M-V's value. They share the structures and the model of the water, whose errors aren't in that spread.", "in_another_continuum": {"ωB97M-V in C-PCM": 13.7}}], "free_energy's_parts_kJ_per_mol": {"ωB97M-V energy in a vacuum": -893.2, "ωB97M-V SMD solvation": 832.0, "B3LYP-D4 nuclear motion, with spin and symmetry": -8.7, "total with no outer waters": -69.9, "ωB97M-V change to the model with outer waters": 41.6, "total with 12 outer waters": -28.3}, "species": [{"species": "[InCl(H₂O)₅]²⁺", "spin": "singlet", "coordination_number": 6, "shape": "octahedral", "opposite_each_other": ["Cl and H₂O", "H₂O and H₂O", "H₂O and H₂O"], "bonds_to_the_centre": [{"donor": "Cl", "B3LYP-D4_lengths_Å": [2.402], "ωB97M-V_bond_orders": [0.75]}, {"donor": "H₂O", "B3LYP-D4_lengths_Å": [2.226, 2.231, 2.233, 2.235, 2.236], "ωB97M-V_bond_orders": [0.3, 0.29, 0.29, 0.3, 0.3]}], "ωB97M-V_charges_e": {"In": 1.57, "Cl": -0.5, "H₂O, on average": 0.19}, "most_positive_proton": {"on": "O", "ωB97M-V_charge_e": 0.447, "B3LYP-D4_bond_length_Å": 0.973}, "ωB97M-V_levels_eV": {"highest filled": -11.026, "lowest empty": -0.172}, "ωB97M-V_dipole_D": 14.42, "ωB97M-V_SMD_solvation_energy_kJ_per_mol": -1016.2, "CCSD_T1_diagnostic": 0.0114, "B3LYP-D4_zero_point_energy_kJ_per_mol": 327.2, "symmetry_number": 4, "searched": {"relaxations by the learned potential": 264, "constitutions ranked by DFT": 8, "forms that DFT began to relax": 6}, "other_forms": [{"form": "[InCl(H₂O)₆]²⁺", "spin": "singlet", "shape": "pentagonal bipyramidal", "donors": {"Cl": 1, "H₂O": 6}, "free_energy_above_it_with_no_outer_waters_kJ_per_mol": {"ωB97M-V": 16.9, "PBE0-D3(BJ)": 22.6, "r²SCAN-D4": 14.6, "LC-ωPBE-D3(BJ)": 24.8}}], "forms_compared_with_outer_waters": {"about": "Each is from its own search, and as DFT left it. Their free energies are by ωB97M-V and the learned potential's vibrations, and are unsure by about 10 kJ/mol. ", "forms": [{"form": "[InCl(H₂O)₅]²⁺", "spin": "singlet", "shape": "octahedral", "donors": {"Cl": 1, "H₂O": 5}, "free_energy_kJ_per_mol": 0}, {"form": "[InCl(H₂O)₆]²⁺", "spin": "singlet", "shape": "pentagonal bipyramidal", "donors": {"Cl": 1, "H₂O": 6}, "free_energy_kJ_per_mol": 30}]}, "its_clusters_with_outer_waters": [{"hydrogen_bonds_given_to_the_outer_waters": 10, "hydrogen_bonds_taken_from_them": 2, "ωB97M-V_charge_on_them_e": 0.77, "B3LYP-D4_bonds_to_the_centre_Å": {"Cl": [2.446], "H₂O": [2.183, 2.222, 2.224, 2.233, 2.275]}, "ωB97M-V_chemical_potential_less_that_with_no_outer_waters_kJ_per_mol": -40.7}]}, {"species": "Cl⁻", "spin": "singlet", "ωB97M-V_most_negative_donor's_charge_e": -1.0, "ωB97M-V_levels_eV": {"highest filled": -8.9, "lowest empty": 2.17}, "ωB97M-V_dipole_D": 0.0, "ωB97M-V_SMD_solvation_energy_kJ_per_mol": -269.7, "CCSD_T1_diagnostic": 0.0066, "B3LYP-D4_zero_point_energy_kJ_per_mol": 0.0, "symmetry_number": 1, "its_clusters_with_outer_waters": [{"hydrogen_bonds_given_to_the_outer_waters": 0, "hydrogen_bonds_taken_from_them": 4, "ωB97M-V_charge_on_them_e": -0.25, "ωB97M-V_chemical_potential_less_that_with_no_outer_waters_kJ_per_mol": -32.2}, {"hydrogen_bonds_given_to_the_outer_waters": 0, "hydrogen_bonds_taken_from_them": 4, "ωB97M-V_charge_on_them_e": -0.27, "ωB97M-V_chemical_potential_less_that_with_no_outer_waters_kJ_per_mol": -30.5}, {"hydrogen_bonds_given_to_the_outer_waters": 0, "hydrogen_bonds_taken_from_them": 4, "ωB97M-V_charge_on_them_e": -0.26, "ωB97M-V_chemical_potential_less_that_with_no_outer_waters_kJ_per_mol": -31.9}]}, {"species": "[InCl₂(H₂O)₄]⁺", "spin": "singlet", "coordination_number": 6, "shape": "octahedral", "opposite_each_other": ["Cl and H₂O", "Cl and H₂O", "H₂O and H₂O"], "bonds_to_the_centre": [{"donor": "Cl", "B3LYP-D4_lengths_Å": [2.428, 2.432], "ωB97M-V_bond_orders": [0.7, 0.7]}, {"donor": "H₂O", "B3LYP-D4_lengths_Å": [2.268, 2.272, 2.275, 2.277], "ωB97M-V_bond_orders": [0.27, 0.27, 0.26, 0.26]}], "ωB97M-V_charges_e": {"In": 1.39, "Cl, on average": -0.53, "H₂O, on average": 0.17}, "most_positive_proton": {"on": "O", "ωB97M-V_charge_e": 0.442, "B3LYP-D4_bond_length_Å": 0.973}, "ωB97M-V_levels_eV": {"highest filled": -10.582, "lowest empty": -0.055}, "ωB97M-V_dipole_D": 18.43, "ωB97M-V_SMD_solvation_energy_kJ_per_mol": -423.1, "CCSD_T1_diagnostic": 0.0115, "B3LYP-D4_zero_point_energy_kJ_per_mol": 262.9, "symmetry_number": 2, "searched": {"relaxations by the learned potential": 264, "constitutions ranked by DFT": 12, "forms that DFT began to relax": 8}, "other_forms": [{"form": "[InCl₂(H₂O)₅]⁺", "spin": "singlet", "shape": "pentagonal bipyramidal", "donors": {"Cl": 2, "H₂O": 5}, "free_energy_above_it_with_no_outer_waters_kJ_per_mol": {"ωB97M-V": 20.7, "PBE0-D3(BJ)": 25.9, "r²SCAN-D4": 19.5, "LC-ωPBE-D3(BJ)": 27.7}}, {"form": "[InCl₂(H₂O)₃]⁺", "spin": "singlet", "shape": "trigonal bipyramidal", "donors": {"Cl": 2, "H₂O": 3}, "free_energy_above_it_with_no_outer_waters_kJ_per_mol": {"ωB97M-V": 22.5, "PBE0-D3(BJ)": 17.8, "r²SCAN-D4": 25.8, "LC-ωPBE-D3(BJ)": 18.3}}], "B3LYP-D4_harmonic_wavenumbers_cm⁻¹": "63i 20i 38 70 80 87 95 105 113 119 140 156 168 246 268 304 322 322 345 462 470 478 488 617 637 645 663 1580 1586 1589 1591 3721 3723 3723 3726 3795 3797 3798 3799", "B3LYP-D4_atoms_Å": "In 0.000 0.000 0.000; Cl 1.430 0.241 -1.948; Cl -0.904 2.235 0.313; O -1.103 -0.677 1.872; O 0.485 -2.224 0.069; O -1.782 -0.760 -1.187; O 1.704 0.306 1.465; H 1.489 0.020 2.371; H 0.749 -2.545 0.949; H -2.647 -0.385 -0.945; H -1.590 -1.513 1.768; H -1.751 -0.037 2.215; H 2.538 -0.144 1.241; H 1.191 -2.507 -0.537; H -1.890 -1.726 -1.132", "forms_compared_with_outer_waters": {"about": "Each is from its own search, and as DFT left it. Their free energies are by ωB97M-V and the learned potential's vibrations, and are unsure by about 10 kJ/mol. ", "forms": [{"form": "[InCl₂(H₂O)₄]⁺", "spin": "singlet", "shape": "octahedral", "donors": {"Cl": 2, "H₂O": 4}, "free_energy_kJ_per_mol": 0}, {"form": "[InCl₂(H₂O)₅]⁺", "spin": "singlet", "shape": "pentagonal bipyramidal", "donors": {"Cl": 2, "H₂O": 5}, "free_energy_kJ_per_mol": 36}]}, "its_clusters_with_outer_waters": [{"hydrogen_bonds_given_to_the_outer_waters": 8, "hydrogen_bonds_taken_from_them": 3, "ωB97M-V_charge_on_them_e": 0.58, "B3LYP-D4_bonds_to_the_centre_Å": {"Cl": [2.483, 2.5], "H₂O": [2.218, 2.224, 2.234, 2.267]}, "ωB97M-V_chemical_potential_less_that_with_no_outer_waters_kJ_per_mol": -39.7}], "the_first_cluster's_B3LYP-D4_atoms_Å": "In 0.000 0.000 0.000; Cl 1.310 0.126 -2.126; Cl -0.782 2.357 0.001; O -1.100 -0.427 1.935; O 0.579 -2.128 0.287; O -1.808 -0.710 -1.070; O 1.795 0.554 1.210; H 1.682 0.288 2.155; H 0.937 -2.393 1.177; H -2.670 -0.421 -0.641; H -1.542 -1.327 1.911; H -1.817 0.233 2.123; H 2.629 0.104 0.878; H 1.194 -2.499 -0.394; H -1.861 -1.707 -1.105; O -2.087 -3.378 -0.955; H -1.974 -3.395 0.020; H -1.344 -3.903 -1.346; O -4.749 -3.903 -1.191; H -4.924 -4.854 -1.119; H -3.763 -3.819 -1.203; O 3.960 -0.610 0.219; H 4.030 -1.518 0.612; H 3.721 -0.752 -0.711; O 2.072 -2.985 -1.807; H 3.011 -3.205 -1.708; H 2.047 -2.109 -2.239; O -0.064 -4.738 -2.177; H 0.745 -4.188 -2.089; H 0.160 -5.584 -1.760; O 4.087 -3.022 1.476; H 4.084 -3.792 0.888; H 3.216 -3.046 1.936; O -2.264 -2.822 1.794; H -2.127 -3.413 2.549; H -3.245 -2.730 1.691; O -4.868 -2.460 1.103; H -4.964 -3.046 0.307; H -5.660 -2.596 1.643; O -4.103 -0.003 0.077; H -4.448 -0.838 0.469; H -3.847 0.549 0.845; O 1.029 -0.401 3.651; H 0.991 0.011 4.527; H 0.121 -0.360 3.269; O -2.974 1.505 2.164; H -2.472 2.201 1.699; H -3.300 1.903 2.985; O 1.606 -2.848 2.662; H 1.451 -2.040 3.209; H 1.178 -3.581 3.128"}], "run_times": ["a search by a learned potential (OrbMol-v2, with a cheap continuum), with single points by B3LYP-D4 in C-PCM water in PySCF, 3 runs (3 to 20 atoms): 18 to 231 s each on 8 vCPUs (AMD EPYC).", "relaxation of the likeliest forms by B3LYP-D4 in C-PCM water, in PySCF, 3 runs (15 to 20 atoms): 286 to 977 s each on 8 vCPUs (AMD EPYC, Intel Xeon).", "a search by a learned potential (OrbMol-v2, with a cheap continuum), with single points and forces by B3LYP-D4 in C-PCM water in PySCF, 2 runs (18 to 20 atoms): 173 to 290 s each on 8 vCPUs (AMD EPYC, Intel Xeon).", "relaxation of the likeliest forms by B3LYP-D4 in C-PCM water, in PySCF (3 atoms): 17 s on 4 vCPUs (AMD EPYC).", "vibrations by B3LYP-D4 in C-PCM water, in PySCF (3 atoms): 5 s on 4 vCPUs (AMD EPYC).", "def2-TZVPD single points in PySCF, in four functionals in SMD water, and in ωB97M-V also in C-PCM and a vacuum, 11 runs (1 to 20 atoms): 9 to 449 s each on 4 vCPUs (AMD EPYC, Intel Xeon).", "vibrations by B3LYP-D4 in C-PCM water, in PySCF, 5 runs (12 to 20 atoms): 114 to 312 s each on 16 vCPUs (AMD EPYC).", "a search of outer waters by a learned potential (OrbMol-v2, with a cheap continuum), 7 runs (37 to 56 atoms): 419 to 1,146 s each on 32 vCPUs (AMD EPYC, Intel Xeon).", "relaxation with outer waters by B3LYP-D4 in C-PCM water, in PySCF, 7 runs (37 to 56 atoms): 310 to 1,148 s each on 16 vCPUs (AMD EPYC, Intel Xeon).", "def2-TZVPD single points in PySCF, in three functionals in SMD water, 3 runs (51 to 54 atoms): 1,003 to 1,197 s each on 16 vCPUs (AMD EPYC, Intel Xeon).", "def2-TZVPD single points in PySCF, in three functionals in SMD water (56 atoms): 724 s on 32 vCPUs (AMD EPYC).", "vibrations with outer waters by B3LYP-D4 in C-PCM water, in PySCF, 7 runs (37 to 53 atoms): 642 to 2,555 s each on 32 vCPUs (AMD EPYC, Intel Xeon).", "single point by B3LYP-D4 in C-PCM water, in PySCF (1 atoms): 11 s on 4 vCPUs (AMD EPYC).", "def2-TZVPD single points in PySCF, in three functionals in SMD water, 3 runs (37 atoms): 535 to 639 s each on 8 vCPUs (AMD EPYC, Intel Xeon)."]}